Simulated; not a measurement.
{"material": "amorphous SiO₂ on InSb", "family": "amorphous insulators on silicon, germanium and other cubic channels", "design": {"channel": "InSb", "host": "Si", "guest": null, "share": 0.1, "nitrogen": 0}, "what": "one periodic stack of amorphous SiO₂ and InSb(001), with two interfaces", "formula": "In48O146Sb40Si67", "method": "A stack is periodic, with two abrupt interfaces on InSb(001), and has no native oxide, interlayer, hydrogen or fixed charge. Both of the channel's faces end in In. The insulator has just enough extra anions to take the electrons of the faces' cut bonds. The insulator was melted and quenched between the faces by the learned potential PET-MAD, with every mass set to 25 u, under restraints that keep the channel whole, its back bonds free of anions, the anions apart and the film unpolarised. Then r²SCAN relaxed it for up to about eight steps at one k-point, with the channel's inner planes held, and lined up the two sides by the potentials at their atoms. The insulator's edges are medians over 6 cells of the glass alone, which PET-MAD quenched and r²SCAN relaxed. They are from PBE0 with 1/ε∞ of exact exchange, in one snapshot of PET-MAD's zero-point and 300 K vibrations. The channel's edges are HSE06's at r²SCAN's lattice, with the valence edge raised as spin–orbit coupling raises r²SCAN's. The code is our DFT code, but for the channel's lattice and spin–orbit shift and the glass's ε∞, which are VASP's.", "check_against_measurements": {"summary": "This method failed its check, against internal photoemission from one group on 12 channels and photoemission from seven groups on silicon. Between channels, a change in the insulator's conduction edge over the channel's valence edge was 0.68 eV off (root mean square), where 0.5 was allowed and predicting no change gives 0.70. A change of insulator was 0.69 eV off for electrons, against 0.64, and 0.87 for holes, against 0.92. Without silica, both were about twice as far off as predicting no change. Against internal photoemission, the conduction edges of insulators other than silica lay 0.5 eV too low on silicon, on average, and 0.5 eV too high on germanium. Barriers for holes were 0.7 eV too high on average, and Al₂O₃'s and HfO₂'s on silicon 0.9 to 2.3 eV too high. Nine of the alloy channels weren't compared, SiGe among them. The channel's gap, which the barrier for electrons subtracts, is unchecked, as are the density, the permittivity and the bonds.", "properties": {}}, "caveats": ["The potential feels no long-range field, and it sets where the ions near the interface end up, and so the interface's dipole. Melting eight pairs again in r²SCAN moved their mean barriers by up to 0.7 eV, and the standard errors leave that out.", "A stack has a gap if r²SCAN gives it over 0.3 eV at its one k-point. The others are averaged in, and the mean is unsound if they are the majority.", "By our own rule, a cell is partly crystallised if its cations' strongest Bragg peak is over half a perfect crystal's. Glassy ones have 0.15 to 0.4 of it, and some lie between.", "The hybrid's gaps of these glasses can miss those of real films by about 2 eV either way. Silica's is 9.9 eV against a measured 8.9 (Afanas'ev and Stesmans, 2000)."], "caution": "Some of these results are doubtful; see the notes after them.", "this_stack": {"electron_barrier_ev": 5.015, "hole_barrier_ev": 4.799, "r2scan_gap_at_one_k_point_ev": 0.977}, "mean_of_all_stacks": {"electron_barrier_ev": 4.826, "hole_barrier_ev": 4.987, "percent_with_a_gap": 70.0}, "partly_crystallised": false, "strongest_bragg_peak_of_the_cations": 0.141, "mean_atom_of_the_channel_faces": {"bonds_to_insulator_anions": 2.188, "bonds_to_insulator_cations": 0.062, "bonds_along_the_face": 0.0, "share_with_under_four_bonds": 0.0}, "largest_force_left_ev_angstrom": 0.033, "quench_ps": 13.8, "structure_from_learned_potential": {"lattice_angstrom": [[13.113, 0.0, 0.0], [0.0, 13.113, 0.0], [0.0, 0.0, 35.479]], "sites_fractional": [["In", 0.9643, 0.954, 0.4682], ["In", 0.2383, 0.2686, 0.4715], ["In", 0.002, 0.4537, 0.4672], ["In", 0.2394, 0.7263, 0.4659], ["In", 0.532, 0.0506, 0.4534], ["In", 0.7434, 0.2566, 0.4511], ["In", 0.4521, 0.4945, 0.45], ["In", 0.7481, 0.7753, 0.4553], ["Sb", 0.1157, 0.3565, 0.4109], ["Sb", 0.3633, 0.1403, 0.4194], ["Sb", 0.1162, 0.8627, 0.4204], ["Sb", 0.3603, 0.6428, 0.4065], ["Sb", 0.6101, 0.3843, 0.413], ["Sb", 0.8779, 0.1128, 0.419], ["Sb", 0.6254, 0.8943, 0.4083], ["Sb", 0.8772, 0.6209, 0.4222], ["In", 0.9896, 0.2377, 0.3675], ["In", 0.2466, 0.9966, 0.3733], ["In", 0.9934, 0.7432, 0.371], ["In", 0.2419, 0.4948, 0.3691], ["In", 0.4933, 0.2467, 0.3689], ["In", 0.7589, 0.0067, 0.3662], ["In", 0.5048, 0.7556, 0.3672], ["In", 0.7533, 0.5091, 0.3711], ["Sb", 0.125, 0.125, 0.3234], ["Sb", 0.375, 0.375, 0.3234], ["Sb", 0.125, 0.625, 0.3234], ["Sb", 0.375, 0.875, 0.3234], ["Sb", 0.625, 0.125, 0.3234], ["Sb", 0.875, 0.375, 0.3234], ["Sb", 0.625, 0.625, 0.3234], ["Sb", 0.875, 0.875, 0.3234], ["In", 0.0, 0.0, 0.2772], ["In", 0.25, 0.25, 0.2772], ["In", 0.0, 0.5, 0.2772], ["In", 0.25, 0.75, 0.2772], ["In", 0.5, 0.0, 0.2772], ["In", 0.75, 0.25, 0.2772], ["In", 0.5, 0.5, 0.2772], ["In", 0.75, 0.75, 0.2772], ["Sb", 0.125, 0.375, 0.231], ["Sb", 0.375, 0.125, 0.231], ["Sb", 0.125, 0.875, 0.231], ["Sb", 0.375, 0.625, 0.231], ["Sb", 0.625, 0.375, 0.231], ["Sb", 0.875, 0.125, 0.231], ["Sb", 0.625, 0.875, 0.231], ["Sb", 0.875, 0.625, 0.231], ["In", 0.0, 0.25, 0.1848], ["In", 0.25, 0.0, 0.1848], ["In", 0.0, 0.75, 0.1848], ["In", 0.25, 0.5, 0.1848], ["In", 0.5, 0.25, 0.1848], ["In", 0.75, 0.0, 0.1848], ["In", 0.5, 0.75, 0.1848], ["In", 0.75, 0.5, 0.1848], ["Sb", 0.125, 0.125, 0.1386], ["Sb", 0.375, 0.375, 0.1386], ["Sb", 0.125, 0.625, 0.1386], ["Sb", 0.375, 0.875, 0.1386], ["Sb", 0.625, 0.125, 0.1386], ["Sb", 0.875, 0.375, 0.1386], ["Sb", 0.625, 0.625, 0.1386], ["Sb", 0.875, 0.875, 0.1386], ["In", 0.9979, 0.0033, 0.0944], ["In", 0.2566, 0.2466, 0.0947], ["In", 0.9953, 0.5079, 0.0923], ["In", 0.2584, 0.7392, 0.0924], ["In", 0.4986, 0.0026, 0.0928], ["In", 0.7589, 0.2412, 0.0927], ["In", 0.5106, 0.4914, 0.0918], ["In", 0.7551, 0.745, 0.0913], ["Sb", 0.1281, 0.3752, 0.0533], ["Sb", 0.3937, 0.1434, 0.0484], ["Sb", 0.1157, 0.8659, 0.0549], ["Sb", 0.386, 0.6142, 0.0469], ["Sb", 0.6597, 0.38, 0.0459], ["Sb", 0.8908, 0.1292, 0.0435], ["Sb", 0.632, 0.8781, 0.0489], ["Sb", 0.8802, 0.6259, 0.0388], ["In", 0.0354, 0.2509, 0.9998], ["In", 0.2405, 0.0101, 0.0234], ["In", 0.979, 0.7877, 0.9986], ["In", 0.259, 0.4791, 0.0058], ["In", 0.5616, 0.2352, 0.0031], ["In", 0.7635, 0.9944, 0.0028], ["In", 0.5331, 0.7268, 0.007], ["In", 0.8127, 0.4602, 0.9915], ["O", 0.1272, 0.1651, 0.7162], ["Si", 0.2414, 0.213, 0.7077], ["Si", 0.3657, 0.9888, 0.9492], ["O", 0.626, 0.0182, 0.7616], ["O", 0.8604, 0.518, 0.7273], ["O", 0.959, 0.304, 0.8966], ["Si", 0.4007, 0.9508, 0.8137], ["O", 0.7533, 0.0988, 0.6921], ["O", 0.8329, 0.8965, 0.5704], ["O", 0.3497, 0.9432, 0.9905], ["Si", 0.5425, 0.8565, 0.6749], ["Si", 0.6036, 0.5145, 0.6269], ["O", 0.8757, 0.4094, 0.5514], ["O", 0.7958, 0.5894, 0.5569], ["O", 0.1291, 0.1055, 0.9926], ["Si", 0.7042, 0.9432, 0.7834], ["O", 0.4728, 0.8043, 0.5423], ["Si", 0.5438, 0.3235, 0.651], ["O", 0.1154, 0.49, 0.6975], ["O", 0.8213, 0.8879, 0.4934], ["Si", 0.2015, 0.0669, 0.8385], ["O", 0.3311, 0.5422, 0.8094], ["Si", 0.2053, 0.8478, 0.6894], ["Si", 0.0485, 0.7581, 0.7462], ["O", 0.5535, 0.2528, 0.6879], ["Si", 0.3846, 0.4772, 0.6392], ["Si", 0.2066, 0.339, 0.9302], ["O", 0.49, 0.6902, 0.8127], ["O", 0.7969, 0.3134, 0.8555], ["O", 0.7434, 0.2567, 0.5307], ["O", 0.091, 0.8071, 0.9609], ["Si", 0.2391, 0.4792, 0.7886], ["O", 0.4631, 0.8548, 0.7097], ["O", 0.8037, 0.9269, 0.7554], ["O", 0.5233, 0.5441, 0.9341], ["O", 0.1135, 0.8829, 0.6613], ["O", 0.1071, 0.5115, 0.6256], ["Si", 0.251, 0.6356, 0.9412], ["O", 0.7518, 0.0026, 0.8206], ["Si", 0.638, 0.5703, 0.9495], ["O", 0.0915, 0.7134, 0.6189], ["O", 0.3494, 0.2432, 0.8254], ["O", 0.9467, 0.5569, 0.665], ["Si", 0.6786, 0.5582, 0.5537], ["O", 0.1877, 0.1456, 0.803], ["O", 0.4596, 0.1131, 0.6214], ["O", 0.3273, 0.5545, 0.92], ["O", 0.5449, 0.1997, 0.7582], ["Si", 0.894, 0.6129, 0.7006], ["Si", 0.5195, 0.0805, 0.7637], ["Si", 0.8392, 0.497, 0.7714], ["O", 0.3155, 0.4837, 0.602], ["Si", 0.7146, 0.1264, 0.9346], ["O", 0.6396, 0.7493, 0.8581], ["Si", 0.5564, 0.8512, 0.515], ["O", 0.2784, 0.2084, 0.5222], ["Si", 0.351, 0.8698, 0.6294], ["Si", 0.7744, 0.308, 0.8106], ["O", 0.9348, 0.5076, 0.9066], ["O", 0.6799, 0.6608, 0.9225], ["O", 0.6119, 0.7551, 0.6773], ["O", 0.7182, 0.5245, 0.7774], ["O", 0.7653, 0.0562, 0.5317], ["O", 0.2718, 0.934, 0.7123], ["Si", 0.0789, 0.984, 0.5557], ["O", 0.2713, 0.3661, 0.9666], ["O", 0.9412, 0.8348, 0.6286], ["O", 0.6204, 0.9525, 0.6768], ["Si", 0.5689, 0.6352, 0.5103], ["O", 0.9965, 0.0675, 0.5721], ["Si", 0.6817, 0.1476, 0.5277], ["O", 0.1756, 0.6021, 0.5667], ["O", 0.3008, 0.4895, 0.5302], ["Si", 0.0628, 0.8328, 0.6237], ["Si", 0.8612, 0.2389, 0.8829], ["O", 0.8511, 0.38, 0.7862], ["O", 0.6048, 0.7473, 0.4906], ["O", 0.7985, 0.6821, 0.6875], ["Si", 0.9425, 0.2595, 0.6458], ["O", 0.1157, 0.2283, 0.5666], ["O", 0.2386, 0.1385, 0.8731], ["Si", 0.8403, 0.0909, 0.8182], ["Si", 0.7112, 0.7077, 0.657], ["Si", 0.2324, 0.4781, 0.4928], ["Si", 0.0504, 0.9675, 0.8895], ["O", 0.6325, 0.6115, 0.9925], ["O", 0.5901, 0.1361, 0.5582], ["Si", 0.5604, 0.7878, 0.8259], ["O", 0.0927, 0.0173, 0.8504], ["O", 0.5061, 0.9351, 0.4894], ["O", 0.3142, 0.5073, 0.6747], ["O", 0.8223, 0.654, 0.8716], ["O", 0.468, 0.0565, 0.9438], ["O", 0.5968, 0.6531, 0.5552], ["O", 0.1288, 0.5187, 0.8029], ["O", 0.8701, 0.8876, 0.9694], ["O", 0.0051, 0.3608, 0.6568], ["O", 0.6537, 0.5397, 0.5077], ["Si", 0.5997, 0.2775, 0.7293], ["O", 0.1854, 0.0453, 0.5495], ["O", 0.4324, 0.1873, 0.8871], ["O", 0.427, 0.3618, 0.6458], ["O", 0.2826, 0.1639, 0.5975], ["Si", 0.0094, 0.1342, 0.7071], ["O", 0.6198, 0.4198, 0.6553], ["Si", 0.5021, 0.1615, 0.9229], ["O", 0.802, 0.2057, 0.9212], ["O", 0.9287, 0.949, 0.8963], ["Si", 0.9992, 0.19, 0.5682], ["O", 0.2247, 0.3558, 0.7927], ["O", 0.4769, 0.8764, 0.8374], ["O", 0.6376, 0.4769, 0.5844], ["O", 0.3673, 0.6533, 0.5665], ["O", 0.9778, 0.0199, 0.7204], ["Si", 0.2195, 0.1629, 0.558], ["Si", 0.9247, 0.9628, 0.7566], ["O", 0.6384, 0.1491, 0.484], ["Si", 0.4488, 0.5734, 0.8199], ["Si", 0.4399, 0.5858, 0.9043], ["O", 0.7893, 0.1901, 0.7982], ["O", 0.7637, 0.0113, 0.9342], ["Si", 0.2655, 0.2393, 0.7913], ["O", 0.1407, 0.232, 0.9402], ["O", 0.8023, 0.9675, 0.6412], ["Si", 0.3564, 0.7698, 0.5514], ["O", 0.942, 0.2253, 0.5296], ["Si", 0.3264, 0.226, 0.87], ["O", 0.0798, 0.0438, 0.9236], ["O", 0.0738, 0.6984, 0.7848], ["Si", 0.8553, 0.312, 0.5243], ["Si", 0.8312, 0.8713, 0.6152], ["O", 0.2732, 0.0706, 0.9419], ["Si", 0.2332, 0.4553, 0.7034], ["O", 0.2896, 0.7994, 0.6603], ["O", 0.9745, 0.7062, 0.9152], ["O", 0.5114, 0.8062, 0.959], ["O", 0.4635, 0.0553, 0.8036], ["O", 0.884, 0.1345, 0.8585], ["Si", 0.9027, 0.5322, 0.5469], ["O", 0.681, 0.6034, 0.6367], ["Si", 0.5679, 0.1476, 0.6037], ["Si", 0.7278, 0.7226, 0.8883], ["O", 0.1845, 0.58, 0.4751], ["Si", 0.4128, 0.7876, 0.9334], ["O", 0.1866, 0.5863, 0.9747], ["O", 0.2339, 0.3328, 0.6974], ["O", 0.7228, 0.2662, 0.7285], ["O", 0.6561, 0.8904, 0.5372], ["Si", 0.8046, 0.2078, 0.7029], ["O", 0.9452, 0.379, 0.9661], ["O", 0.6577, 0.0869, 0.6245], ["O", 0.1102, 0.415, 0.9216], ["O", 0.9246, 0.5626, 0.7933], ["Si", 0.3849, 0.9308, 0.7311], ["O", 0.972, 0.6896, 0.7211], ["O", 0.0379, 0.9384, 0.5169], ["Si", 0.9868, 0.4034, 0.9225], ["O", 0.0174, 0.6199, 0.852], ["O", 0.5821, 0.3956, 0.7405], ["O", 0.3253, 0.726, 0.9575], ["O", 0.5792, 0.2669, 0.6129], ["O", 0.6846, 0.135, 0.9794], ["O", 0.4631, 0.5398, 0.8634], ["O", 0.2774, 0.3211, 0.8931], ["O", 0.9776, 0.5808, 0.578], ["Si", 0.8397, 0.9141, 0.9251], ["O", 0.9143, 0.2013, 0.725], ["O", 0.6392, 0.8415, 0.7949], ["O", 0.283, 0.7831, 0.516], ["O", 0.3139, 0.9871, 0.6349], ["Si", 0.7714, 0.932, 0.5334], ["O", 0.4849, 0.5486, 0.6319], ["O", 0.3159, 0.4164, 0.4651], ["O", 0.9349, 0.245, 0.601], ["Si", 0.3383, 0.1078, 0.6324], ["Si", 0.6212, 0.4463, 0.7799], ["O", 0.2914, 0.9822, 0.8321], ["O", 0.3669, 0.8961, 0.9185], ["O", 0.5024, 0.2549, 0.9518], ["O", 0.8588, 0.3467, 0.4801], ["O", 0.301, 0.2103, 0.7485], ["O", 0.4408, 0.0418, 0.7309], ["O", 0.6594, 0.35, 0.8053], ["O", 0.3018, 0.1574, 0.6729], ["O", 0.9979, 0.1566, 0.662], ["O", 0.7495, 0.7825, 0.6238], ["O", 0.3746, 0.8927, 0.7743], ["O", 0.2632, 0.4964, 0.7445], ["O", 0.4734, 0.8601, 0.6367], ["O", 0.1398, 0.3952, 0.4975], ["O", 0.9306, 0.0412, 0.7925], ["O", 0.6177, 0.1379, 0.9074], ["Si", 0.2908, 0.558, 0.5673], ["Si", 0.0865, 0.7623, 0.919], ["Si", 0.0366, 0.5989, 0.8077], ["O", 0.5231, 0.502, 0.7957], ["O", 0.4408, 0.71, 0.8989], ["O", 0.7151, 0.4741, 0.9478], ["O", 0.9933, 0.8617, 0.7602], ["Si", 0.7069, 0.0264, 0.6595], ["Si", 0.0408, 0.4774, 0.6616], ["O", 0.8286, 0.2674, 0.6636], ["O", 0.0954, 0.8959, 0.5868], ["O", 0.9458, 0.5519, 0.5056], ["O", 0.4638, 0.5996, 0.4934], ["O", 0.1755, 0.6818, 0.9094], ["Si", 0.0857, 0.6052, 0.5973], ["O", 0.1521, 0.7778, 0.7218], ["Si", 0.159, 0.1098, 0.9478], ["O", 0.3214, 0.8376, 0.5873], ["O", 0.7739, 0.8284, 0.9047], ["O", 0.1006, 0.8557, 0.8896], ["Si", 0.9351, 0.6191, 0.8858]]}, "structure_after_r2scan": {"lattice_angstrom": [[13.113, 0.0, 0.0], [0.0, 13.113, 0.0], [0.0, 0.0, 35.479]], "sites_fractional": [["In", 0.9605, 0.9556, 0.4687], ["In", 0.2354, 0.2676, 0.4717], ["In", 0.0035, 0.4594, 0.4684], ["In", 0.234, 0.7247, 0.4658], ["In", 0.5335, 0.0507, 0.4541], ["In", 0.7412, 0.2588, 0.4529], ["In", 0.4498, 0.495, 0.4517], ["In", 0.7484, 0.7762, 0.4557], ["Sb", 0.1128, 0.3576, 0.4114], ["Sb", 0.3636, 0.1399, 0.4205], ["Sb", 0.1123, 0.863, 0.4212], ["Sb", 0.3584, 0.6418, 0.4069], ["Sb", 0.6081, 0.3854, 0.4145], ["Sb", 0.8749, 0.1155, 0.4203], ["Sb", 0.6248, 0.8947, 0.4087], ["Sb", 0.8766, 0.621, 0.423], ["In", 0.9884, 0.2367, 0.3676], ["In", 0.2464, 0.9964, 0.3741], ["In", 0.9923, 0.7426, 0.371], ["In", 0.2408, 0.4934, 0.369], ["In", 0.4932, 0.2466, 0.3695], ["In", 0.7595, 0.0073, 0.3664], ["In", 0.5036, 0.7545, 0.3676], ["In", 0.7523, 0.5085, 0.3716], ["Sb", 0.125, 0.125, 0.3234], ["Sb", 0.375, 0.375, 0.3234], ["Sb", 0.125, 0.625, 0.3234], ["Sb", 0.375, 0.875, 0.3234], ["Sb", 0.625, 0.125, 0.3234], ["Sb", 0.875, 0.375, 0.3234], ["Sb", 0.625, 0.625, 0.3234], ["Sb", 0.875, 0.875, 0.3234], ["In", 0.0, 0.0, 0.2772], ["In", 0.25, 0.25, 0.2772], ["In", 0.0, 0.5, 0.2772], ["In", 0.25, 0.75, 0.2772], ["In", 0.5, 0.0, 0.2772], ["In", 0.75, 0.25, 0.2772], ["In", 0.5, 0.5, 0.2772], ["In", 0.75, 0.75, 0.2772], ["Sb", 0.125, 0.375, 0.231], ["Sb", 0.375, 0.125, 0.231], ["Sb", 0.125, 0.875, 0.231], ["Sb", 0.375, 0.625, 0.231], ["Sb", 0.625, 0.375, 0.231], ["Sb", 0.875, 0.125, 0.231], ["Sb", 0.625, 0.875, 0.231], ["Sb", 0.875, 0.625, 0.231], ["In", 0.0, 0.25, 0.1848], ["In", 0.25, 0.0, 0.1848], ["In", 0.0, 0.75, 0.1848], ["In", 0.25, 0.5, 0.1848], ["In", 0.5, 0.25, 0.1848], ["In", 0.75, 0.0, 0.1848], ["In", 0.5, 0.75, 0.1848], ["In", 0.75, 0.5, 0.1848], ["Sb", 0.125, 0.125, 0.1386], ["Sb", 0.375, 0.375, 0.1386], ["Sb", 0.125, 0.625, 0.1386], ["Sb", 0.375, 0.875, 0.1386], ["Sb", 0.625, 0.125, 0.1386], ["Sb", 0.875, 0.375, 0.1386], ["Sb", 0.625, 0.625, 0.1386], ["Sb", 0.875, 0.875, 0.1386], ["In", 0.001, 0.0, 0.0941], ["In", 0.2554, 0.248, 0.0946], ["In", 0.9959, 0.5071, 0.0917], ["In", 0.2581, 0.7387, 0.0922], ["In", 0.4995, 0.0017, 0.0928], ["In", 0.7574, 0.2429, 0.092], ["In", 0.5098, 0.4929, 0.0913], ["In", 0.7546, 0.7448, 0.0906], ["Sb", 0.1263, 0.3732, 0.0516], ["Sb", 0.3937, 0.1438, 0.0483], ["Sb", 0.118, 0.8649, 0.0524], ["Sb", 0.3837, 0.6128, 0.0455], ["Sb", 0.6575, 0.3799, 0.0442], ["Sb", 0.8896, 0.1256, 0.0433], ["Sb", 0.6319, 0.8787, 0.0474], ["Sb", 0.8812, 0.6254, 0.0378], ["In", 0.0309, 0.2464, 0.9993], ["In", 0.2429, 0.0111, 0.0218], ["In", 0.9797, 0.7863, 0.9968], ["In", 0.2566, 0.4778, 0.0038], ["In", 0.5588, 0.2315, 0.0023], ["In", 0.7639, 0.9936, 0.0011], ["In", 0.5306, 0.7276, 0.0067], ["In", 0.8128, 0.4585, 0.9907], ["O", 0.1243, 0.1637, 0.716], ["Si", 0.238, 0.2128, 0.7072], ["Si", 0.3697, 0.9902, 0.949], ["O", 0.6236, 0.0119, 0.7611], ["O", 0.855, 0.5173, 0.7271], ["O", 0.9594, 0.3014, 0.8949], ["Si", 0.4005, 0.9466, 0.8135], ["O", 0.7507, 0.0954, 0.6933], ["O", 0.8344, 0.8965, 0.5709], ["O", 0.3554, 0.9433, 0.9903], ["Si", 0.539, 0.856, 0.6738], ["Si", 0.5973, 0.5143, 0.6267], ["O", 0.8758, 0.4085, 0.5527], ["O", 0.7902, 0.5857, 0.5581], ["O", 0.1283, 0.1051, 0.9915], ["Si", 0.7029, 0.9387, 0.7832], ["O", 0.4693, 0.8023, 0.5416], ["Si", 0.5376, 0.3242, 0.6512], ["O", 0.1082, 0.4881, 0.6977], ["O", 0.8183, 0.8883, 0.4944], ["Si", 0.2027, 0.0643, 0.8377], ["O", 0.3273, 0.5403, 0.8089], ["Si", 0.2033, 0.8443, 0.6892], ["Si", 0.0455, 0.7546, 0.7451], ["O", 0.5496, 0.2516, 0.6876], ["Si", 0.3784, 0.4779, 0.6394], ["Si", 0.2057, 0.3363, 0.9285], ["O", 0.4887, 0.6863, 0.8122], ["O", 0.796, 0.3107, 0.8544], ["O", 0.7437, 0.2556, 0.5322], ["O", 0.0906, 0.8074, 0.9587], ["Si", 0.2349, 0.4769, 0.7886], ["O", 0.4606, 0.8529, 0.7088], ["O", 0.8022, 0.922, 0.7552], ["O", 0.5254, 0.5477, 0.9332], ["O", 0.1117, 0.8825, 0.6616], ["O", 0.1019, 0.5097, 0.6257], ["Si", 0.249, 0.6371, 0.9411], ["O", 0.7502, 0.9994, 0.8201], ["Si", 0.6385, 0.5734, 0.95], ["O", 0.0886, 0.7125, 0.6201], ["O", 0.3502, 0.2414, 0.8242], ["O", 0.9403, 0.5544, 0.6645], ["Si", 0.6726, 0.5577, 0.554], ["O", 0.1888, 0.143, 0.8024], ["O", 0.4576, 0.1092, 0.6217], ["O", 0.328, 0.5547, 0.9221], ["O", 0.5446, 0.1949, 0.7577], ["Si", 0.8885, 0.6113, 0.7001], ["Si", 0.5182, 0.0761, 0.7634], ["Si", 0.8345, 0.4939, 0.771], ["O", 0.3117, 0.4831, 0.6016], ["Si", 0.7147, 0.1265, 0.9337], ["O", 0.6361, 0.743, 0.8586], ["Si", 0.5561, 0.8524, 0.5166], ["O", 0.2755, 0.2067, 0.5223], ["Si", 0.3474, 0.8697, 0.6289], ["Si", 0.7718, 0.3041, 0.8096], ["O", 0.9332, 0.5042, 0.9062], ["O", 0.6825, 0.6682, 0.9255], ["O", 0.6085, 0.7549, 0.6761], ["O", 0.7137, 0.5208, 0.7777], ["O", 0.762, 0.0548, 0.5323], ["O", 0.2691, 0.9292, 0.7128], ["Si", 0.0763, 0.9822, 0.5557], ["O", 0.27, 0.3634, 0.9651], ["O", 0.9383, 0.8349, 0.6303], ["O", 0.6153, 0.9531, 0.6758], ["Si", 0.5656, 0.6392, 0.5109], ["O", 0.9935, 0.0661, 0.5715], ["Si", 0.6802, 0.1477, 0.5287], ["O", 0.1705, 0.6012, 0.5672], ["O", 0.2993, 0.4956, 0.5295], ["Si", 0.0594, 0.8321, 0.6243], ["Si", 0.861, 0.2366, 0.8816], ["O", 0.8472, 0.3762, 0.7847], ["O", 0.6037, 0.7502, 0.4912], ["O", 0.7931, 0.6804, 0.6872], ["Si", 0.9383, 0.2569, 0.6452], ["O", 0.1141, 0.2261, 0.5675], ["O", 0.2415, 0.1351, 0.8723], ["Si", 0.8384, 0.0878, 0.8173], ["Si", 0.7075, 0.7064, 0.6561], ["Si", 0.2295, 0.4777, 0.493], ["Si", 0.051, 0.9649, 0.8883], ["O", 0.6289, 0.6099, 0.9934], ["O", 0.588, 0.1359, 0.5589], ["Si", 0.5591, 0.7832, 0.8259], ["O", 0.0932, 0.0163, 0.8496], ["O", 0.5094, 0.9414, 0.4926], ["O", 0.306, 0.5088, 0.6744], ["O", 0.8187, 0.65, 0.8723], ["O", 0.4714, 0.0586, 0.9436], ["O", 0.5939, 0.655, 0.5558], ["O", 0.1244, 0.5156, 0.803], ["O", 0.869, 0.8851, 0.9677], ["O", 0.9993, 0.3587, 0.6567], ["O", 0.6484, 0.5418, 0.508], ["Si", 0.5965, 0.2749, 0.7289], ["O", 0.183, 0.0433, 0.5502], ["O", 0.4331, 0.1866, 0.8862], ["O", 0.4209, 0.3633, 0.6472], ["O", 0.2818, 0.1622, 0.5974], ["Si", 0.0066, 0.1329, 0.7066], ["O", 0.6144, 0.4199, 0.6553], ["Si", 0.504, 0.1631, 0.9218], ["O", 0.8034, 0.2042, 0.9205], ["O", 0.929, 0.9517, 0.8958], ["Si", 0.9974, 0.1886, 0.5679], ["O", 0.2218, 0.3536, 0.7931], ["O", 0.4762, 0.8721, 0.8375], ["O", 0.6279, 0.4763, 0.584], ["O", 0.3624, 0.6555, 0.5682], ["O", 0.9738, 0.0187, 0.7197], ["Si", 0.2176, 0.1609, 0.5583], ["Si", 0.9227, 0.9597, 0.7558], ["O", 0.6377, 0.1514, 0.485], ["Si", 0.4451, 0.5704, 0.8198], ["Si", 0.4384, 0.5866, 0.9044], ["O", 0.7869, 0.1863, 0.7971], ["O", 0.7626, 0.0105, 0.9337], ["Si", 0.2647, 0.238, 0.7907], ["O", 0.141, 0.2289, 0.9379], ["O", 0.7973, 0.967, 0.6408], ["Si", 0.3526, 0.7703, 0.5513], ["O", 0.9423, 0.2258, 0.5292], ["Si", 0.3274, 0.2244, 0.8688], ["O", 0.0859, 0.0368, 0.923], ["O", 0.0686, 0.6944, 0.7838], ["Si", 0.8547, 0.3123, 0.5252], ["Si", 0.8293, 0.8706, 0.6156], ["O", 0.2768, 0.0724, 0.943], ["Si", 0.2264, 0.4545, 0.7031], ["O", 0.2868, 0.7974, 0.6595], ["O", 0.9732, 0.7016, 0.9153], ["O", 0.51, 0.8046, 0.9582], ["O", 0.4631, 0.0513, 0.8035], ["O", 0.8827, 0.132, 0.8574], ["Si", 0.8987, 0.5319, 0.5483], ["O", 0.6762, 0.6025, 0.6357], ["Si", 0.5644, 0.1486, 0.6041], ["Si", 0.7265, 0.7221, 0.8887], ["O", 0.1777, 0.5773, 0.4743], ["Si", 0.4106, 0.7888, 0.9329], ["O", 0.1832, 0.5884, 0.9744], ["O", 0.2283, 0.3324, 0.6967], ["O", 0.7198, 0.2659, 0.7278], ["O", 0.6556, 0.8866, 0.5401], ["Si", 0.8016, 0.2055, 0.7027], ["O", 0.9453, 0.3748, 0.9649], ["O", 0.6566, 0.0939, 0.6258], ["O", 0.1096, 0.4128, 0.9203], ["O", 0.92, 0.5582, 0.7934], ["Si", 0.383, 0.9274, 0.731], ["O", 0.9672, 0.688, 0.7202], ["O", 0.0367, 0.9364, 0.5167], ["Si", 0.9864, 0.3999, 0.9214], ["O", 0.0131, 0.619, 0.8514], ["O", 0.5768, 0.3924, 0.7407], ["O", 0.3208, 0.7301, 0.9568], ["O", 0.5692, 0.2687, 0.6125], ["O", 0.6843, 0.1355, 0.9784], ["O", 0.4577, 0.539, 0.8635], ["O", 0.2769, 0.3197, 0.8914], ["O", 0.9719, 0.5838, 0.5793], ["Si", 0.8392, 0.9141, 0.9236], ["O", 0.9118, 0.2005, 0.7245], ["O", 0.6392, 0.8364, 0.7953], ["O", 0.2785, 0.7807, 0.516], ["O", 0.3101, 0.9863, 0.6359], ["Si", 0.7695, 0.9309, 0.5346], ["O", 0.4792, 0.5492, 0.6328], ["O", 0.3139, 0.4156, 0.4658], ["O", 0.9316, 0.2426, 0.6006], ["Si", 0.3362, 0.1064, 0.6325], ["Si", 0.6169, 0.4421, 0.7801], ["O", 0.2909, 0.9779, 0.8316], ["O", 0.3685, 0.8988, 0.9179], ["O", 0.5046, 0.257, 0.9505], ["O", 0.8557, 0.3488, 0.4812], ["O", 0.2991, 0.2112, 0.7477], ["O", 0.4377, 0.039, 0.731], ["O", 0.6564, 0.3453, 0.8049], ["O", 0.299, 0.1574, 0.6726], ["O", 0.9953, 0.155, 0.6616], ["O", 0.7481, 0.7808, 0.6232], ["O", 0.3755, 0.8883, 0.7741], ["O", 0.2571, 0.4941, 0.7443], ["O", 0.4698, 0.8597, 0.6358], ["O", 0.1382, 0.3946, 0.4987], ["O", 0.9287, 0.0377, 0.7918], ["O", 0.619, 0.1388, 0.906], ["Si", 0.2866, 0.5597, 0.5675], ["Si", 0.0848, 0.7594, 0.9174], ["Si", 0.0319, 0.5957, 0.8073], ["O", 0.5192, 0.4961, 0.7968], ["O", 0.4364, 0.7103, 0.8984], ["O", 0.716, 0.4777, 0.9473], ["O", 0.9935, 0.86, 0.7589], ["Si", 0.7034, 0.027, 0.6596], ["Si", 0.0348, 0.4753, 0.6614], ["O", 0.8243, 0.2628, 0.6629], ["O", 0.0905, 0.894, 0.587], ["O", 0.9421, 0.5536, 0.5071], ["O", 0.4606, 0.605, 0.4935], ["O", 0.1747, 0.6796, 0.9082], ["Si", 0.0812, 0.6049, 0.598], ["O", 0.1496, 0.7717, 0.7207], ["Si", 0.1608, 0.1083, 0.9468], ["O", 0.3178, 0.8413, 0.5864], ["O", 0.7741, 0.8306, 0.9016], ["O", 0.0957, 0.8507, 0.887], ["Si", 0.9324, 0.6158, 0.8856]]}, "definitions": "The barrier for holes is the channel's valence edge less the insulator's, and that for electrons is the insulator's conduction edge less the channel's. By our own rule, the glass's valence edge passes over one filled level for every 20 anions, which in oxides usually puts it 0.2 to 0.7 eV under the highest, and with nitrogen can put it further. Its conduction edge passes over up to as many empty levels that are spread over fewer than ten atoms.", "notes_on_the_results": {"caveats": ["The channel has next to no gap in this calculation, and any that the real one has would lower the barrier for electrons."]}, "run_times": ["r²SCAN and HSE06 on the channel's crystal in our DFT code (8 atoms): 59 s on 16 vCPUs (AMD EPYC).", "melt, quench and vibrations of the glass with PET-MAD, 6 runs (117 atoms): 2,438 to 2,602 s each on 4 vCPUs (AMD EPYC).", "r²SCAN relaxation of the glass in our DFT code, 6 runs (117 atoms): 114 to 294 s each on 16 vCPUs (AMD EPYC, Intel Xeon).", "levels of the glass in our DFT code, once with HSE06 and twice with dielectric-dependent PBE0, 6 runs (117 atoms): 205 to 374 s each on 16 vCPUs (AMD EPYC, Intel Xeon).", "melt and quench of the insulator on the channel with PET-MAD, 10 runs (301 atoms): 887 to 1,749 s each on 16 vCPUs (AMD EPYC, Intel Xeon).", "r²SCAN relaxation of the stack in our DFT code, 10 runs (301 atoms): 329 to 1,142 s each on 16 vCPUs (AMD EPYC, Intel Xeon)."]}